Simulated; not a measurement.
{"formula": "Ba2PdS3", "space_group": "Immm", "property": "surface energy and work function", "of": {"face": "(0 1 1)", "terminations": ["half a plane of S, with Pd at 0.70 Å beneath it as cut", "half a plane of S, with Ba at 0.91 Å beneath it as cut"]}, "method": {"name": "r²SCAN+rVV10 on a slab", "program": "dft", "known_error": "In our r²SCAN tests, work functions were 0.2 eV too low on average and up to 0.7 (37 faces of 16 crystals), and five elements' mean surface energies within 21% of measurement; compounds' are untested."}, "notes": ["The surface stress is rough: in our test on one face of a metal, it went from 0.8 to 1.9 N/m with the mesh and the thickness.", "The cut leaves half of one plane on each side, and a face that ends in a whole plane can have very different values.", "The cut breaks 12.7 Ba–S (3.13 to 3.22 Å) and 4.2 Pd–S (2.37 to 2.40 Å) bonds per nm², for the two new faces together.", "The slab's two sides differ, so its energy and stress are their means, and any pair of numbers is in the order of the terminations.", "The slab is bare and stoichiometric. A learned potential (PET-OMat) chose its cut and starting positions, from which r²SCAN+rVV10 relaxed it, with its middle held. A reconstruction may have been missed, and no other thickness was tried."], "caution": "Some of these results are doubtful; see the notes after them.", "structure": {"cell": {"a": 4.353, "b": 4.743, "c": 15.556}, "sites": [["Ba", "4i", 0, 0, 0.3553], ["Pd", "2a", 0, 0, 0], ["S", "2d", 0.5, 0, 0.5], ["S", "4i", 0, 0, 0.1542]], "relaxed_in": "r²SCAN+rVV10", "starting_structure": "a calculated one from the Open Quantum Materials Database", "slab": {"atoms": 36, "thickness_A": 13.6, "surface_cell": {"a": 8.42, "b": 8.71, "gamma": 105.0}}}, "values": {"mean_surface_energy_J_per_m2": 0.8, "work_function_eV": [5.28, 3.88], "mean_tensile_surface_stress_averaged_over_directions_N_per_m": -0.8, "outer_atoms_move_out_from_slab_middle_A": [{"S": 0.05}, {"S": -0.29}]}, "ground_state": {"method": "r²SCAN+rVV10", "program": "dft", "energy_above_hull_meV_per_atom": 51, "magnetic_order": "none"}, "notes_on_the_results": {"notes": ["Relaxing forms new Pd–S bonds of 2.28 Å in place of severed ones.", "It moves S atoms by up to 2.5 Å, so the values are of a face that has rearranged, and may no longer end as it was cut."]}, "run_times": {"this_property": ["The learned potential PET-OMat, first guess at the structure, which DFT may not use (6 atoms): 9 s on 4 vCPUs (AMD EPYC).", "The learned potential PET-OMat, screening and relaxations of candidate slabs, 3 runs (at most 112 atoms): from 56 s (1 face) to 3.9 min (12 faces) on 16 vCPUs (AMD EPYC), summing to 5.8 min.", "r²SCAN+rVV10 relaxation in a fixed cell, 3 runs (cell with vacuum): from 15 s (12 atoms, 72 k-points, 5 steps) to 95 s (36 atoms, 25 k-points, 5 steps) on 16 vCPUs (Intel Xeon), summing to 2.8 min.", "r²SCAN+rVV10 single point, 6 runs: from 10 s (12 atoms, 156 k-points, cell with vacuum) to 72 s (6 atoms, 1,344 k-points) on 16 vCPUs, summing to 4.3 min.", "Together these used 3.4 vCPU-hours.", "These runs were for 3 cuts of its faces together."]}}